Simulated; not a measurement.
{"material": "amorphous Si₅₂Al₂₉Zr₁₀B₉ oxynitride with 16% N", "nominal_atomic_percent": {"Al": 10.84, "B": 3.36, "N": 10.02, "O": 52.61, "Si": 19.43, "Zr": 3.74}, "how_its_cells_were_made": "The learned potential PET-MAD-S 1.6 cooled 6 melts of about 100 atoms (starting temperature 3800 to 4500 K) at 100 to 120 K/ps, with its pressure corrected to DFT's, to 45% of their starting temperature, and then to 300 K in a few ps. VASP, in r²SCAN+rVV10 without spin, then relaxed each glass's atoms and volume at 0 K. Springs kept the hot anions from pairing. So fast a quench leaves more disorder than a real glass has, and the composition may really crystallise or unmix.", "caution": "Some of these results are doubtful; see the notes after them.", "cell": "Number 6 of 6. One cell's values scatter about the glass's.", "atoms_in_the_cell": {"Al": 10, "B": 4, "N": 10, "O": 52, "Si": 19, "Zr": 4}, "structure": {"method": "A learned potential's quench, last relaxed in r²SCAN+rVV10 by our DFT code.", "cubic_cell_side_angstrom": 10.865, "positions_angstrom": {"Al": [[6.91, 5.81, 7.72], [3.74, 10.62, 2.31], [9.14, 6.13, 1.04], [4.18, 5.22, 1.91], [7.67, 0.83, 0.77], [0.57, 7.65, 5.0], [1.77, 1.96, 4.8], [8.78, 1.97, 8.48], [2.86, 9.41, 5.28], [3.47, 1.03, 9.59]], "B": [[3.67, 7.05, 4.06], [9.35, 0.96, 2.98], [5.85, 2.2, 8.04], [10.41, 8.27, 2.61]], "N": [[3.46, 5.04, 0.21], [4.82, 1.13, 8.16], [10.14, 0.52, 8.22], [4.21, 7.64, 10.04], [2.22, 1.02, 8.21], [5.29, 5.75, 8.83], [9.75, 0.44, 4.13], [9.93, 8.2, 4.0], [0.4, 9.47, 2.41], [3.5, 1.7, 5.52]], "O": [[0.69, 1.61, 6.13], [1.07, 9.56, 5.12], [1.53, 0.71, 3.64], [2.02, 5.01, 6.33], [7.72, 9.54, 4.8], [7.37, 10.51, 7.38], [3.61, 10.14, 6.68], [0.17, 10.61, 10.75], [8.33, 5.04, 2.14], [3.36, 2.29, 10.73], [3.1, 3.85, 8.69], [7.98, 7.27, 0.14], [9.93, 3.24, 8.88], [0.66, 5.47, 8.62], [4.56, 3.6, 2.22], [8.7, 2.23, 6.59], [6.26, 5.21, 3.81], [2.67, 7.77, 4.71], [8.95, 1.43, 1.87], [6.74, 9.08, 9.86], [4.75, 1.19, 2.86], [3.03, 6.64, 7.78], [5.5, 3.24, 7.22], [5.17, 8.28, 7.51], [2.42, 0.06, 1.27], [3.92, 10.25, 4.07], [3.41, 6.11, 3.17], [4.0, 10.23, 9.9], [7.43, 7.82, 2.84], [0.6, 6.03, 4.34], [6.1, 0.92, 5.11], [10.17, 7.4, 1.64], [7.2, 10.17, 1.43], [9.36, 9.04, 9.51], [5.47, 6.28, 1.05], [4.41, 9.19, 1.41], [6.9, 2.85, 2.97], [6.2, 1.79, 0.73], [7.02, 2.12, 8.68], [4.97, 7.42, 4.42], [7.82, 7.17, 8.32], [8.07, 4.69, 7.16], [10.49, 4.24, 6.08], [5.66, 5.81, 6.34], [8.61, 0.72, 10.14], [0.7, 7.36, 6.73], [9.83, 5.25, 10.62], [8.47, 3.95, 4.59], [1.97, 8.71, 0.21], [7.6, 7.02, 5.22], [1.47, 3.53, 4.22], [1.12, 3.68, 10.44]], "Si": [[4.67, 6.02, 10.49], [0.39, 10.44, 3.86], [2.74, 3.72, 10.31], [8.26, 8.15, 4.21], [10.75, 4.4, 9.64], [3.49, 0.88, 7.05], [8.92, 3.82, 6.14], [3.56, 8.96, 10.84], [6.15, 6.4, 4.89], [4.63, 0.88, 4.53], [4.41, 7.23, 8.42], [5.62, 2.46, 2.07], [8.05, 8.09, 9.58], [0.85, 4.68, 5.11], [9.83, 10.58, 9.68], [7.56, 4.31, 3.32], [1.17, 9.93, 0.96], [0.68, 1.1, 7.61], [1.45, 6.17, 7.44]], "Zr": [[4.08, 4.55, 7.23], [7.95, 0.4, 5.64], [5.76, 10.01, 8.31], [6.52, 8.38, 1.24]]}}, "density": {"method": "The volume that VASP's r²SCAN+rVV10 gave after the learned potential's quench.", "known_error": "It was 4% from the measured density (root mean square) in 45 oxide glasses and dense films.", "g_per_cm3": 2.83}, "thermal_conductivity": {"method": "Calculated by the harmonic theory of Allen and Feldman, in r²SCAN+rVV10 without spin, by our plane-wave PAW DFT code. That relaxed the cell's atoms again at its volume, to 0.003 eV/Å, and found its force constants by perturbation theory, at 500 eV and Γ. They were interpolated to 4×4×4 wavevectors, with the long-ranged forces of the Born charges. A mode's diffusivity sums its couplings to the others by the heat flux, and we gave that sum's delta function a Gaussian's standard deviation of 1.5 meV, which is four spacings of the lower half of the modes. The modes have Bose–Einstein statistics, and the structure is frozen at every temperature. Anharmonicity, the long free paths of sound waves, any electrons' heat and a film's interfaces are left out.", "known_error": "It usually reads low, and it failed its check on films. For about 55 bulk oxide glasses at room temperature, it gave a median 0.8 of the measured value, and 0.65 to 1.1 for eight in ten. About a quarter of those were measured as diffusivities, which we multiplied by our own heat capacities. For 19 oxide and nitride films the median was 0.8 too, but that range was 0.5 to 1.6, and it predicted the changes between one laboratory's films no better than assuming none. In–Zn and In–Ga–Zn oxides read 0.45 to 0.75, and no oxide of Hf or Zr could be checked. Other temperatures are nearly unchecked, and the cold values can be much lower still, as Si₃N₄'s was at 100 K.", "at_300_k_w_per_m_k": 0.922, "along_x_y_and_z_at_300_k_w_per_m_k": [0.961, 0.903, 0.903], "by_temperature_w_per_m_k": {"100 K": 0.448, "150 K": 0.631, "200 K": 0.759, "250 K": 0.852, "300 K": 0.922, "400 K": 1.02, "500 K": 1.08, "600 K": 1.12}}, "dielectric_response": {"method": "Perturbation theory in r²SCAN+rVV10 by our DFT code, on a shifted 2×2×2 mesh, with the ions' part from the harmonic modes at Γ. One soft mode can dominate that part in a cell.", "known_error": "These weren't themselves checked against measurements. In 356 oxide cells both constants were a median 2% above those of a method in VASP, whose static constant erred by about 25% against measured oxides. That one was 1.6 to 1.8 times too high for five of nine films with much La or Zr, and only 0.4 to 0.6 of the four highest measured constants, those of Nb₂O₅, SrTa₂O₆, LaLuO₃ and a bismuth borate.", "electronic_dielectric_constant": 2.79, "static_dielectric_constant": 6.63, "mean_born_charges_e": {"Al": 2.84, "B": 1.92, "N": -2.06, "O": -1.81, "Si": 3.21, "Zr": 4.5}}, "notes_on_the_results": {"caution": ["In this cell, as last relaxed in r²SCAN+rVV10 by our DFT code, boron has only two neighbours within 2 Å at 1 of 4 sites. The learned potential's fast quench often leaves such atoms, which a real glass needn't have. In r²SCAN+rVV10, cells with them typically have a harmonic mode at 1,800 to 2,100 cm⁻¹, which cells without them lack."]}, "run_times": ["r²SCAN+rVV10 relaxation, perturbation theory with a field and Allen–Feldman sums in our DFT code (99 atoms): 396 s on 16 vCPUs (AMD EPYC)."]}